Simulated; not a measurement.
{"formula": "Co3TiO8", "space_group": "P6_3mc", "property": "Bader charges", "method": {"name": "r²SCAN+U (U = 2.3 eV on Co and 1.4 eV on Ti), with Bader's analysis of the density", "program": "our DFT code", "known_error": "In our tests on over 100 crystals, our DFT code's and VASP's mean charges of an element differed by 0.01 e in the median, and by about 0.3 e at most, in perchlorates, where our DFT code's match a calculation with all the electrons."}, "notes": ["Sites are numbered by element in the order of the structure's list, and are given only where an element's atoms differ by 0.05 e or more.", "A Bader charge is not an oxidation state: in a salt it's usually smaller, and in an alloy it also counts how the atoms share the space.", "Our own script averages the atoms' charges, and gives any maximum of the density on a bond between two like atoms of a non-metal or metalloid to those atoms.", "The remaining notes are on the crystal's structure and ground state.", "In our tests on oxides, the gap in r²SCAN with a U missed measured ones by 0.5 eV on average, and was about as often too wide as too narrow.", "r²SCAN+U can choose the wrong magnetic order, or give one to a crystal that really has none."], "caution": "The crystal's structure or ground state is in some doubt; see the notes after the results.", "values": {"mean_charges_e": {"Co": 1.68, "Ti": 2.4, "O": -0.93}, "charges_of_unlike_sites_e": {"O1": -0.86, "O2": -0.87, "O3": -1.0, "O4": -0.9}, "mean_basin_volumes_Å3": {"Co": 6.6, "Ti": 7.0, "O": 11.5}}, "structure": {"cell": {"a": 5.58, "c": 8.843}, "sites": [["Co", "6c", 0.1678, 0.8322, 0], ["Ti", "2b", "1/3", "2/3", 0.2814], ["O", "2a", 0, 0, 0.1084], ["O", "2b", "1/3", "2/3", 0.8891], ["O", "6c", 0.1631, 0.8369, 0.3911], ["O", "6c", 0.4816, 0.5184, 0.1181]], "relaxed_in": "r²SCAN+U (U = 2.3 eV on Co and 1.4 eV on Ti)", "starting_structure": "a calculated one from the Materials Project"}, "ground_state": {"method": "r²SCAN+U", "program": "our DFT code", "energy_above_hull_meV_per_atom": 176, "magnetic_order": "antiferromagnetic"}, "notes_on_the_results": {"notes": ["The remaining notes are on the crystal's structure and ground state.", "Learned potentials relaxed some other structures of this formula and put them higher, and DFT didn't calculate them, so one may still be lower."]}, "run_times": {"this_property": ["Our DFT code, r²SCAN+U single point with Bader charges (48 atoms, 120 k-points, spin-polarised): 6.3 min on 16 vCPUs (AMD EPYC)."]}}